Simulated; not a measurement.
{"formula": "NH4ScAs2O7", "space_group": "P2_1/c", "property": "point defect", "of": {"defect": "Mg on Sc's site"}, "method": {"name": "HSE06 supercell at one k-point, with the atoms held where r²SCAN left them after a search in PBEsol, and corrected for its size", "program": "VASP 6.6.1, with our DFT code for the band gap and the permittivities, and pydefect 0.10.1 for the correction", "known_error": "Only two deep acceptors' levels were checked, which were 0.06 and 0.13 eV deeper than measured; it binds localised holes less deeply than our study in r²SCAN, by up to 2 eV in the widest gaps."}, "notes": ["Charges from +1 to −1 were calculated, in a supercell of 120 atoms whose images lie 9.9 Å apart. There, at one mean-value k-point, away from Γ, VASP relaxed ten defect structures with PBEsol, and then, with r²SCAN, the best at each charge that the defect held. A relaxation stops, often at its first step in the second functional, once it is predicted to gain under 4 meV more in the first or 8 meV in the second, and that gain is counted. One that runs out of steps may have up to 50 meV left. The size correction (after Kumagai and Oba) uses a static permittivity of 7.8 to 8.7 by axis.", "This Mg has no valence electron left to give once the defect's charge is −1, so at +1 the further holes are on the host's atoms. Only the nearest neighbours are listed, so longer bonds may be left out.", "The remaining notes are on the crystal's structure and ground state.", "The gap in r²SCAN is typically 20 to 30% too narrow, by our tests."], "caution": "Some of these results are doubtful; see the notes after them.", "values": {"host_band_gap_eV": 5.89, "stable_charges": [1, 0, -1], "further_charges_may_be_stable": true, "transition_levels": [{"charges": "+1/0", "above_valence_band_eV": 0.81, "below_conduction_band_eV": 5.08}, {"charges": "0/-1", "above_valence_band_eV": 0.97, "below_conduction_band_eV": 4.92}]}, "structure": {"cell": {"a": 7.826, "b": 10.795, "c": 8.851, "beta": 107.8}, "sites": [["N", "4e", 0.1793, 0.1552, 0.0542], ["H", "4e", 0.1075, 0.1221, 0.1264], ["H", "4e", 0.0989, 0.2122, -0.0314], ["H", "4e", 0.2113, 0.08, -0.0023], ["H", "4e", 0.2967, 0.1964, 0.1214], ["Sc", "4e", 0.238, 0.6055, 0.2591], ["As", "4e", 0.1321, 0.5937, 0.8298], ["As", "4e", 0.4411, 0.6332, 0.6915], ["O", "4e", 0.0054, 0.5153, 0.2749], ["O", "4e", 0.0822, 0.7315, 0.741], ["O", "4e", 0.1467, 0.5964, 0.019], ["O", "4e", 0.306, 0.6121, 0.5075], ["O", "4e", 0.3435, 0.5493, 0.8156], ["O", "4e", 0.3582, 0.0691, 0.776], ["O", "4e", 0.4591, 0.7199, 0.2565]], "relaxed_in": "r²SCAN", "starting_structure": "a measured one from the Crystallography Open Database"}, "ground_state": {"method": "r²SCAN", "program": "our DFT code", "energy_above_hull_meV_per_atom": 20, "magnetic_order": "none"}, "notes_on_the_results": {"notes": ["The perfect crystal gains by a distortion that a defect or a carrier set off in another calculation, so it is probably unstable at 0 K, and these numbers are for the undistorted form.", "VASP then ran HSE06 on three of the defect's structures and on the perfect cell, with the atoms held. Those are the states that were stable in r²SCAN or might become so, and the hybrid hasn't tested any other charge. The valence-band top is the perfect cell's highest level, moved by r²SCAN's step from its k-point to the true top, and the gap of 5.9 eV is HSE06's by our DFT code.", "As the Fermi level rises through the gap, the defect's charge goes from +1 to 0, then −1. (+1/0) lies 0.81 eV above the valence-band top and 5.08 eV below the conduction-band bottom. (0/−1) lies 0.97 eV above the valence-band top and 4.92 eV below the conduction-band bottom.", "Counting from the valence-band top, the study from r²SCAN's energies, in the same gap, has (0/−1) at 1.72 eV. That study's energy at a charge of 0 isn't plain r²SCAN's, whose self-interaction tends to spread a carrier. The trapped hole's energy is taken from its orbital, as calculated in the same structure without that carrier.", "At a charge of −1, it has 6 O at 1.99 to 2.15 Å, where Sc had 6 O at 2.03 to 2.13 Å. At a charge of 0, with one unpaired electron and 71% of the atoms' spin on one O, it has 6 O at 1.99 to 2.24 Å, where Sc had 6 O at 2.03 to 2.13 Å. At a charge of +1, it has 5 O at 1.94 to 2.16 Å, where Sc had 6 O at 2.03 to 2.13 Å (of which 1 O is now 2.94 Å away), and lies 0.4 Å off the site, and 2 O atoms have moved 1.0 to 1.3 Å off their sites, and two O have formed a bond of 1.47 Å.", "At a charge of +1, HSE06 leaves a force of 0.9 eV/Å, net of any in the perfect cell, on an atom, so that state might gain up to some tenths of an eV by relaxing. With self-interaction taken out, the study in r²SCAN traps a hole 1.72 eV from the valence-band top, at a charge of 0. Methods can differ by half an eV or more on such a carrier, even on one structure.", "No starting structure put a second hole into the first one's distortion, so a state with two may lie lower than any here, which would deepen its level or add one.", "The charge 0 is stable by only 0.08 eV, which is within this method's error, so it may not be stable at all. In the study in r²SCAN, the last hole at a charge of +1 is bound hardly more deeply, if at all, than one that traps itself in the perfect crystal, which gains 0.95 eV with its self-interaction avoided. So it may belong or pass to the host, and that charge may not be stable. HSE06 often makes so wide a gap too narrow, by a few tenths of an eV or, in the widest, by over 2 eV, so levels may lie further from one edge or both than is given, and one just inside the true gap may be missed.", "The remaining notes are on the crystal's structure and ground state.", "Learned potentials relaxed some other structures of this formula and put them higher, and DFT didn't calculate them, so one may still be lower."]}, "run_times": {"this_property": ["Our DFT code, r²SCAN single point, 2 runs (60 atoms): 6 s (16 k-points) and 25 s (60 k-points) on 16 vCPUs.", "Our DFT code, HSE06 single point (60 atoms, 8 k-points): 3.4 min on 32 vCPUs (Intel Xeon).", "Our DFT code, r²SCAN single point with band energies (60 atoms, 36 k-points, bands at 4 k-points): 23 s on 16 vCPUs (Intel Xeon).", "Our DFT code, r²SCAN DFPT Γ-point phonons, permittivity and Born charges with their ground state (60 atoms, 16 k-points, further k-points of its own for the field's response): 6.0 min on 16 vCPUs (Intel Xeon).", "pydefect, finite-size charge corrections, 20 runs: 2 to 7 s each on 4 vCPUs, summing to 50 s.", "Its runs, timed or not, include those on the perfect crystal, and the semilocal search for the defect's structures."]}}